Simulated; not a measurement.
{"formula": "Y2Mn2B2C", "space_group": "C2/m", "property": "surface energy and work function", "of": {"face": "(1 0 0)", "terminations": ["B, with Mn at 0.17 Å beneath it as cut", "Y, with C at 0.53 Å beneath it as cut"]}, "method": {"name": "r²SCAN on a slab", "program": "dft", "known_error": "In our r²SCAN tests on four faces of Fe and Ni, work functions were 0.25 to 1.0 eV too low, and Fe's mean surface energy matched measurement; other magnets' are untested."}, "notes": ["The slab was started in the crystal's magnetic order, and no other was tried at the face.", "The surface stress is rough: in our test on one face of a metal, it went from 0.8 to 1.9 N/m with the mesh and the thickness.", "The moments are sizes, for each element's outermost atoms, however deep those lie. Each is within a sphere whose radius is about 0.4 of its atom's shortest bond, so a change in that bond at the face changes the value by that alone.", "The cut breaks 26.2 Y–Mn (3.06 to 3.15 Å), 21.8 Y–B (2.83 to 2.96 Å), 8.7 Y–Y (3.63 Å) and 4.4 Mn–C (1.85 Å) bonds per nm², for the two new faces together.", "The slab's two sides differ, so its energy and stress are their means, and any pair of numbers is in the order of the terminations.", "The slab is bare and stoichiometric. A learned potential (PET-OMat) chose its cut and starting positions, from which r²SCAN relaxed it, with its middle held. A reconstruction may have been missed, and no other thickness was tried.", "The remaining notes are on the crystal's structure and ground state.", "r²SCAN can give a metal moments that are too large, or that the real one lacks, and can choose the wrong order."], "values": {"mean_surface_energy_J_per_m2": 1.92, "work_function_eV": [4.33, 3.02], "mean_tensile_surface_stress_averaged_over_directions_N_per_m": 0.2, "outer_atoms_move_out_from_slab_middle_A": [{"B": -0.24}, {"Y": -0.09}], "moment_within_spheres_of_topmost_atoms_μB": [{"Mn": 3.36}, {"Mn": 1.7}], "their_moment_within_spheres_in_the_crystal_μB": [{"Mn": 1.62}, {"Mn": 1.62}]}, "structure": {"cell": {"a": 10.304, "b": 3.555, "c": 6.445, "beta": 124.87}, "sites": [["Y", "4i", 0.4372, 0, 0.684], ["Mn", "4i", 0.2056, 0, 0.0897], ["B", "4i", 0.1857, 0, 0.7437], ["C", "2a", 0, 0, 0]], "relaxed_in": "r²SCAN", "starting_structure": "a calculated one from the Alexandria database", "slab": {"atoms": 21, "thickness_A": 12.7, "surface_cell": {"a": 3.55, "b": 6.45, "gamma": 90.0}}}, "ground_state": {"method": "r²SCAN", "program": "dft", "energy_above_hull_meV_per_atom": 67, "magnetic_order": "ferromagnetic"}, "notes_on_the_results": {"notes": ["Another cut of this face gives 2.03 J/m², as the mean of its two sides.", "Another cut of this face gives 2.03 J/m²."]}, "run_times": {"this_property": ["The learned potential PET-OMat, first guess at the structure, which DFT may not use (7 atoms): 7 s on 4 vCPUs (AMD EPYC).", "The learned potential PET-OMat, screening and relaxations of candidate slabs, 3 runs (at most 96 atoms): from 43 s (1 face) to 3.9 min (15 faces) on 16 vCPUs (AMD EPYC), summing to 5.4 min.", "r²SCAN relaxation in a fixed cell, 6 runs (spin-polarised, cell with vacuum): from 57 s (14 atoms, 121 k-points, 5 steps) to 7.0 min (42 atoms, 36 k-points, 6 steps) on 16 vCPUs, summing to 21 min.", "r²SCAN single point, 12 runs (spin-polarised): from 31 s (7 atoms, 2,304 k-points) to 11 min (42 atoms, 80 k-points, cell with vacuum) on 16 vCPUs, summing to 39 min.", "Together these used 17 vCPU-hours.", "These runs were for 6 cuts of its faces together."]}}